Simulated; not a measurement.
{"property": "binding of a point defect to a dislocation", "host": "GaSb", "host_structure": "zinc-blende", "dislocation": "30° Shockley partial", "burgers_vector": "1/6⟨112⟩, 2.50 Å long", "line": "⟨110⟩", "glide_plane": "{111}", "core": "Ga core", "form": "glide set, with its core atoms paired along the line", "defect": "Cr in place of Ga", "series": ["Substitutes for Ga, and its vacancy, at the 30° Shockley partial (Ga core) in GaSb, by defect", "Cr in place of Ga at the dislocations of GaSb, by dislocation"], "definition": "The defect's energy in the perfect crystal less that at its best place found at the core, each over the same cell without it, so that a positive value means attraction. The defect is defined by the atoms added and removed, and may take any shape. The main value has the Fermi level at the middle of each method's own gap, and on each side the charge that HSE06 makes stable there, among those found. The cores' own bands keep their filling.", "cell": "A periodic cell of 576 atoms, 17.3 Å long along the line, has two straight dislocations of opposite sign, joined by a ribbon of intrinsic stacking fault. Each lies 21 Å from the nearest other, and the cell was strained to cancel its mean stress, except along the line. The two cores are chemically unlike, and can carry opposite charges, which shifts each one's electrostatic potential. One dislocation takes the defect.", "method": "Plane-wave PAW DFT in our DFT code, at 0 K, with no vibrations or spin–orbit coupling. Every run has a cutoff of 330 eV (the middle of its fade, and below the program's default for many elements), with our DFT code's larger frozen core for Sb, and Gaussian smearing of 0.01 eV. r²SCAN relaxed the structures, at its own lattice. The values in HSE06 and a dielectric-dependent r²SCAN hybrid (6.4% exact exchange, which is 1/ε∞ in r²SCAN) are single points on those. Each supercell's energy follows our DFT code's search for lower electronic states, magnetic ones included. The reference is a perfect supercell of 576 atoms with the same length along the line. Forces are under 0.02 eV/Å, at the k-point (¼, ¼, ¼). Charged cells have Kumagai and Oba's correction, with r²SCAN's static permittivity (a mean of 16.8), and the two cells are aligned by the potential at the atoms farthest from the cores. A charge counts only where our own test finds its carriers bound to the defect, and not spread through the cell or along a core. A carrier that only a hybrid's own relaxation would trap is missed.", "search": "At the core the learned potential PET-OMat made 62 relaxations, from unlike sites and from random leaps. At each charge of the main search another learned potential relaxed 42 starts. DFT relaxed 16 structures: the lowest of those and some sites picked for their strain or bonding, and at other charges its own lowest and some with a bond opened. The perfect crystal was searched likewise, with 9 in DFT.", "known_errors": "This kind of calculation missed its small check against measurements. In Si, r²SCAN binds neutral O 44% and neutral B 90% more strongly than measured, and neutral Au 53% more weakly, though measurements average over sites. A weaker check of sites, mostly against images of nitride alloys, passed with 9 of 10: in eight cases in GaN, AlN and diamond (four from one experiment) r²SCAN puts the solute on the observed side of the core, as its size alone would, and in GaN it picks the dislocation that gathers more Al, but not the one that gathers more Mg. Binding energies in other hosts, and the charge levels, are unchecked. In 15 repeats, a cell with 1.8 times the atoms changed r²SCAN's binding by 0.025 eV (3%) on average, and by up to 0.08 eV (20%) for a charged dopant in GaAs. In 5, a longer line changed it by 0.016 eV (1%) on average. In 29 random cases, two searches from different seeds, one twice as wide and neither with exchanges of atoms, gave main values within 0.05 eV in 25. For a vacancy and an interstitial in SiC they differed by 0.6 and 0.7 eV (19 and 66%). In 6 cases the energy at some charge differed by over 0.1 eV, so the other charges and the levels are less sure. On 67 bindings in 14 semiconductors, r²SCAN in VASP differed by 0.024 eV (2%) on average, and at most by 0.18 eV (43%), for Cu in InP. That leaves out five in which VASP ended in another spin state, and those in which it gave no value. In 58 tests of r²SCAN, PBEsol and RPBE on small cells, these settings gave forces within 0.5% of those at 600 eV with the default cores.", "doubts": ["A charged defect's binding here includes the electrostatic potential of a charged line, which depends on the distance to the other core, and in a real crystal on its screening.", "Some of these results are doubtful; see the notes after them."], "charge": {"at_the_core": -1, "in_the_perfect_crystal": -1}, "binding_energy_eV": {"r²SCAN": 0.46, "HSE06": 0.5, "dielectric-dependent r²SCAN hybrid": 0.48}, "agreement": "All find attraction. They span 0.04 eV, or 8% of their mean size.", "by_charge": {"+1": {"r²SCAN at the core": "4 Sb at 2.69–2.71 Å, 4.0 μB, but not stable while the clean core is neutral, so the core itself may hold these carriers", "r²SCAN in the perfect crystal": "4 Sb at 2.66 Å, 2.0 μB"}, "0": {"r²SCAN at the core": "4 Sb at 2.69–2.72 Å, 3.0 μB", "r²SCAN in the perfect crystal": "4 Sb at 2.65–2.67 Å, 3.0 μB", "binding_eV": {"r²SCAN": 0.49, "HSE06": 0.57}}, "−1": {"r²SCAN at the core": "4 Sb at 2.69–2.74 Å, 4.0 μB", "r²SCAN in the perfect crystal": "4 Sb at 2.67 Å, 4.0 μB", "binding_eV": {"r²SCAN": 0.46, "HSE06": 0.5}}, "−2": {"r²SCAN at the core": "leaves electrons in a band", "r²SCAN in the perfect crystal": "4 Sb at 2.65 Å, 5.0 μB, and metastable, as freeing carriers to a band gains 0.19 eV"}}, "charge_levels": {"about": "Transitions between the charges that count, in eV above the perfect crystal's valence edge, so with no shallow, hydrogen-like ones. HSE06 has only the charges that r²SCAN makes stable, or nearly so, in or near its gap, at the core or in the crystal. The core's are given only within the window in which the clean core stays neutral, as judged by the clean array's bands and by opening a bond to trap two carriers.", "r²SCAN": {"crystal's_gap": 0.42, "in_the_perfect_crystal": {"+1/0": 0.01, "0/−1": 0.23}, "window": [0.09, 0.36], "at_the_core": {"0/−1": 0.25}, "binding_eV_with_the_Fermi_level_at_the_window's_ends": [0.49, 0.46]}, "HSE06": {"crystal's_gap": 0.78, "in_the_perfect_crystal": {"0/−1": 0.17}, "window": [0.1, 0.69], "at_the_core": {"0/−1": 0.24}, "binding_eV_with_the_Fermi_level_at_the_window's_ends": [0.57, 0.5]}}, "by_place": {"about": "r²SCAN's binding at each unlike place that it relaxed, with the charge 0 there and in the perfect crystal.", "columns": ["x from the core's middle (Å)", "y", "the clean site's volume (% over the crystal's)", "nearest atoms", "binding (eV)"], "rows": [[1.9, -3.1, 5.0, "4 Sb at 2.69–2.72 Å", 0.49], [1.9, -3.1, 3.8, "4 Sb at 2.68–2.72 Å", 0.46], [0.4, 0.5, -4.7, "2 Ga + 3 Sb at 2.55–3.18 Å", 0.15], [-0.2, 0.5, -5.2, "1 Ga + 3 Sb at 2.55–2.69 Å", 0.14], [-11.2, 11.0, 0.1, "4 Sb at 2.65–2.67 Å", 0.03, "between the dislocations"]]}, "structures_in_r²SCAN": {"about": "Of the main states. Atoms are given in Å from the guest, with z along the line, and at the core y normal to {111}. The crystal's nearest neighbours are 2.66 Å apart. A Löwdin charge depends on its basis, and suits only a comparison of the two places.", "clean_core": {"period_ang": 8.67, "in_8.67_ang_of_line": {"rings_of_3_4_5_or_7_atoms": {"5": 3}, "atoms_without_their_four_usual_neighbours": {"Ga bonded to 1 Ga and 3 Sb": 2}}, "shortest_and_longest_bonds_ang": {"Ga–Sb": [2.61, 2.76], "Ga–Ga": [2.51, 2.51]}, "least_and_greatest_bond_angle_deg": [87, 130]}, "at_the_core": {"ang_from_the_core's_middle": 3.7, "side": "away from the extra half-plane (stretched)", "clean_site's_Voronoi_volume_percent_over_the_crystal's": 5.0, "clean_site's_neighbours": {"Sb": 4}, "electron's_potential_energy_at_the_clean_site_over_the_far_atoms'_eV": 0.03, "nearest_atoms": "4 Sb at 2.69–2.74 Å", "ang_off_its_site": 0.04, "host_atoms_that_moved_over_0.3_bonds": 0, "Lowdin_charge_e": 0.74, "moment_added_to_the_cell_muB": 4.0, "guest's_Hirshfeld_moment_muB": 3.85, "charge_correction_eV": 0.04, "atoms": ["Cr 0.00 0.00 0.00", "Sb 1.43 -0.86 2.10", "Sb 1.27 -1.07 -2.12", "Sb 0.19 2.61 0.68", "Sb -2.55 -0.79 -0.62", "Ga 1.48 3.45 -1.53", "Ga -3.85 -0.03 1.53", "Ga 1.29 -3.53 2.03", "Ga 0.14 -0.04 4.29", "Ga 0.08 -0.10 -4.30", "Ga 3.79 -0.14 -2.05", "Ga -2.55 -3.46 -0.43", "Ga 1.29 -3.68 -2.32", "Ga 3.95 -0.09 2.31", "Sb -2.46 -0.82 3.80", "Ga -1.92 3.78 1.77", "Sb 0.43 2.52 -3.83", "Ga 1.70 3.48 2.66"]}, "in_the_perfect_crystal": {"nearest_atoms": "4 Sb at 2.67 Å", "ang_off_its_site": 0.01, "host_atoms_that_moved_over_0.3_bonds": 0, "Lowdin_charge_e": 0.75, "moment_added_to_the_cell_muB": 4.0, "guest's_Hirshfeld_moment_muB": 3.79, "charge_correction_eV": 0.04, "atoms": ["Cr 0.00 0.00 0.00", "Sb 1.24 -0.98 -2.15", "Sb -0.05 2.66 0.10", "Sb 1.33 -0.84 2.15", "Sb -2.53 -0.85 -0.08", "Ga -1.24 3.53 -2.10", "Ga 3.71 -0.04 -2.15", "Ga 1.28 -3.48 2.17", "Ga -3.74 0.00 2.11", "Ga 0.02 -0.04 -4.30", "Ga 2.45 3.53 0.04", "Ga -2.51 -3.49 -0.02", "Ga 0.05 0.00 4.31", "Ga -3.83 -0.01 -2.19", "Ga 1.28 -3.59 -2.22", "Ga 3.81 -0.01 2.23", "Ga -1.27 3.61 2.21"]}}, "notes_on_the_results": {"doubts": ["Our DFT code warned of gap_may_close in HSE06 and the dielectric-dependent r²SCAN hybrid."]}, "run_times": ["r²SCAN relaxation of the host alone in the dipole's cell, with a search for lower electronic states, in our DFT code (576 atoms): 65 s on one H100.", "a search of a defect's sites and shapes, with the learned potential PET-OMat, 2 runs (576 atoms): 149 to 189 s each on 16 vCPUs (Intel Xeon).", "r²SCAN relaxation of the defect in the dipole's cell, with a search for lower electronic states, in our DFT code, 16 runs (576 atoms): 107 to 249 s each on one H100.", "relaxations with a learned potential, and not DFT, 8 runs (576 atoms): 3 to 8 s each on one shared H100.", "r²SCAN relaxation of the host after the guest has left, in the dipole's cell, with a search for lower electronic states, in our DFT code (576 atoms): 96 s on one H100.", "HSE06 single point of the defect in the dipole's cell, with a search for lower electronic states, in our DFT code, 2 runs (576 atoms): 445 to 601 s each on one H100.", "HSE06 single point of the host alone in the dipole's cell, with a search for lower electronic states, in our DFT code (576 atoms): 136 s on one H100.", "r²SCAN relaxation of carriers that the clean core traps, in the dipole's cell, with a search for lower electronic states, in our DFT code, 2 runs (576 atoms): 66 to 72 s each on one H100.", "HSE06 single point of carriers that the clean core traps, in the dipole's cell, with a search for lower electronic states, in our DFT code (576 atoms): 133 s on one H100.", "dielectric-dependent r²SCAN hybrid single point of the defect in the dipole's cell, with a search for lower electronic states, in our DFT code (576 atoms): 537 s on one H100.", "dielectric-dependent r²SCAN hybrid single point of the host alone in the dipole's cell, with a search for lower electronic states, in our DFT code (576 atoms): 178 s on one H100.", "r²SCAN relaxation of the host alone in the perfect supercell, with a search for lower electronic states, in our DFT code (576 atoms): 57 s on one H100.", "r²SCAN relaxation of the defect in the perfect supercell, with a search for lower electronic states, in our DFT code, 9 runs (576 atoms): 101 to 221 s each on one H100.", "HSE06 single point of the defect in the perfect supercell, with a search for lower electronic states, in our DFT code, 4 runs (576 atoms): 277 to 471 s each on one H100.", "HSE06 single point of the host alone in the perfect supercell, with a search for lower electronic states, in our DFT code (576 atoms): 136 s on one H100.", "dielectric-dependent r²SCAN hybrid single point of the defect in the perfect supercell, with a search for lower electronic states, in our DFT code (576 atoms): 412 s on one H100.", "dielectric-dependent r²SCAN hybrid single point of the host alone in the perfect supercell, with a search for lower electronic states, in our DFT code (576 atoms): 161 s on one H100."]}